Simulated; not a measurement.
{"formula": "BaAg2F5", "space_group": "C2/m", "property": "relaxed structure and formation energy", "method": {"name": "r²SCAN+rVV10", "program": "dft", "known_error": "On layered crystals in our tests, it missed measured formation enthalpies by 0.08 eV per atom and volumes by 1.9% on average; but in 131 F-rich crystals, r²SCAN+rVV10, mostly without a U, made every volume smaller than the measured one, by 6% on average. Its competing phases and elements may have used any of our builds. Put on one zero, their energies agreed within 0.13 meV per atom in nine of ten, but about one magnetic run in fifty ended in another state."}, "notes": ["The hull is built from a list of measured and predicted phases of these elements, in the same method. Most of those were relaxed by a learned potential and then loosely by DFT, which in a few left the potential's cell as it was.", "In our tests the cohesive energies of 22 transition metals missed by 0.4 eV per atom on average, and a compound carries its elements' errors in proportion.", "The states at the Fermi level are averaged over about 0.1 eV.", "A label such as F1 counts that element's sites, in the structure's order.", "The formation energy is relative to fcc Ag, bcc Ba and F₂ molecules.", "Our list of phases has no other structure of this formula, so none was compared.", "Without a U, r²SCAN+rVV10 can turn an insulating oxide or halide with moments into a metal.", "r²SCAN+rVV10 can give a metal moments that are too large, or that the real one lacks, and can choose the wrong order."], "values": {"formation_energy_eV_per_atom": -2.348, "energy_above_hull_meV_per_atom": 40, "cohesive_energy_eV_per_atom": 3.97, "band_gap_eV": 0.0, "states_at_fermi_level_per_eV_per_atom": 0.21, "unenhanced_sommerfeld_coefficient_mJ_per_K2_per_mol_of_atoms": 0.48, "density_g_per_cm3": 6.29, "volume_Å3_per_atom": 14.79, "magnetic_order": "antiferromagnetic", "kind_of_order_is_decided_in_this_method": true, "net_moment_μB_per_formula_unit": 0.0, "dimensions_of_bonding": 3, "is_polar": false, "nearest_neighbours_Å": {"Ag–F": 2.17, "Ba–F": 2.84}, "neighbours": {"Ag": "6 F (5 at 2.17 to 2.43 and 1 at 2.72 Å) and 2 Ag at 3.16 Å [2 more F at 3.14 Å]", "Ba": "12 F (6 at 2.84, 2 at 2.87 and 4 at 3.00 Å) [BaF₁₂ cuboctahedron]", "F1": "2 Ag at 2.43 Å (180° apart) and 4 Ba at 3.00 Å", "F2": "3 Ag (2 at 2.19 and 1 at 2.72 Å, the nearest two 153° apart) and 2 Ba at 2.84 and 2.87 Å", "F3": "2 Ag at 2.17 and 2.20 Å (152° apart) and 2 Ba at 2.84 Å"}, "shortest_distances_of_other_pairs_Å": {"Ag–Ba": 3.85}, "lowest_mixture_of_other_formulas": [{"formula": "Ba2AgF6", "space_group": "Cmce", "share_of_atoms": 0.562, "formation_energy_eV_per_atom": -3.266, "structure_is_by_analogy": true}, {"formula": "Ag3F4", "space_group": "I-42d", "share_of_atoms": 0.438, "formation_energy_eV_per_atom": -1.259, "structure_is_by_analogy": true}], "energy_above_that_mixture_meV_per_atom": 40}, "structure": {"cell": {"a": 13.5, "b": 4.247, "c": 4.243, "beta": 103.3}, "sites": [["Ag", "4i", 0.3154, 0, 0.3595], ["Ba", "2a", 0, 0, 0], ["F", "2d", 0, 0.5, 0.5], ["F", "4i", 0.1455, 0, 0.6012], ["F", "4i", 0.3561, 0, 0.8929]], "relaxed_in": "r²SCAN+rVV10", "before_relaxation": {"source": "a calculated one from the Alexandria database", "space_group": "I4/mmm", "cell": {"a": 4.332, "c": 14.162}, "sites": [["Ag", "4e", 0, 0, 0.3274], ["Ba", "2a", 0, 0, 0], ["F", "2b", 0, 0, 0.5], ["F", "8g", 0, 0.5, 0.1402]]}}, "notes_on_the_results": {"notes": ["DFT reaches this structure both by itself and after a learned potential has taken the relaxation's first steps. No distortion of lower symmetry was looked for, except any that an order of spins or orbitals brings, so the crystal may be unstable against one.", "The crystal's relaxation began in space group I4/mmm with 8 atoms in the primitive cell, and didn't keep that symmetry.", "Through its 6 F, Ag shares faces with 4 Ba, edges with 2 Ag, and corners with 5 Ag (Ag–F–Ag 152 to 180°) and 2 Ba. Through its 12 F, Ba shares faces with 8 Ag and 4 Ba, and corners with 4 Ag and 4 Ba.", "Its electrons could fill whole bands, but these overlap the next by at least 0.84 eV."]}, "run_times": {"relaxation_and_ground_state": ["The learned potential PET-MAD, first guess at the structure, which DFT may not use (8 atoms): 10 s on 4 vCPUs (AMD EPYC).", "r²SCAN+rVV10 single point, 17 runs: from 7 s (8 atoms, 147 k-points, spin-polarised, light settings) to 19 s (16 atoms, 64 k-points, spin-polarised, light settings) on 4 vCPUs, summing to 3.7 min.", "r²SCAN+rVV10 single point, 6 runs (16 atoms, spin-polarised): from 9 s (128 k-points, light settings) to 29 s (400 k-points) on 16 vCPUs (AMD EPYC), summing to 87 s.", "r²SCAN+rVV10 relaxation, 4 runs (spin-polarised): from 13 s (8 atoms, 288 k-points, 8 steps) to 48 s (16 atoms, 200 k-points, 11 steps) on 16 vCPUs (AMD EPYC), summing to 98 s.", "r²SCAN+rVV10 relaxation, 2 runs (8 atoms, 147 k-points): 11 s (5 steps) and 15 s (6 steps) on 4 vCPUs (Intel Xeon).", "r²SCAN+rVV10 single point with band energies (16 atoms, 400 k-points, bands at 282 k-points, spin-polarised): 71 s on 16 vCPUs (AMD EPYC).", "Together these used 86 vCPU-minutes."]}}